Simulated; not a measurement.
{"formula": "VMnAs", "space_group": "Pnma", "property": "orbital make-up of the electronic states", "method": {"name": "r²SCAN, with Löwdin's projections of the states", "program": "our DFT code", "known_error": "In our tests on 61 crystals, our DFT code and VASP agreed within 0.05 eV on a centre and 1 point on a share nine times in ten, but another choice of orbitals often changes a share by 10 to 60% of itself, and typically moves a centre by 0.1 eV, or by 0.3 for an early metal's d and 0.7 for a metal's p."}, "notes": ["Our DFT code projects the states on free atoms' orbitals, made orthogonal by Löwdin's method, and our own script averages over energy, so counts and shares are approximate.", "A shell's centre is the mean energy of the middle 80% of its filled states, over all its element's atoms, and its marks are the means around their 10% and 90% points. Its count includes its share of the bonds, so a formally empty shell has one too.", "Energies are from the Fermi level, and states are counted down to −12 eV, or −17 for V 3d, As 4s and As 4p. A shell may have gaps between its marks, so its centre is a mean and needn't be a level. Weight in a distant band can pull a mark far out, and the centre too.", "Densities of states are of both spins, and are converged to about 5%, except beside narrow peaks and in dips. Those at the Fermi level are averaged over about 0.1 eV, so beside a steep edge they take in its tail.", "The rest of the states lies in shells that aren't named, such as most elements' outer s, or in no orbital, as between the atoms. Most metals' empty p shells aren't projected on, so their neighbours' counts and shares take in part of that weight.", "The remaining notes are on the crystal's structure and ground state.", "r²SCAN can give a metal moments that are too large, or that the real one lacks, and can choose the wrong order.", "r²SCAN's large moments on V or Mn made several metals' volumes over 5% too large in our tests."], "caution": "The crystal's structure or ground state is in some doubt; see the notes after the results.", "values": {"filled_shells": {"V 3d": {"electrons_per_atom": 4.0, "centre_eV": -1.95, "lower_mark_eV": -5.0, "upper_mark_eV": -0.4}, "Mn 3d": {"electrons_per_atom": 5.8, "centre_eV": -2.82, "lower_mark_eV": -5.0, "upper_mark_eV": -1.0}, "As 4s": {"electrons_per_atom": 1.6, "centre_eV": -12.6, "lower_mark_eV": -13.3, "upper_mark_eV": -9.6}, "As 4p": {"electrons_per_atom": 4.1, "centre_eV": -4.79, "lower_mark_eV": -6.7, "upper_mark_eV": -1.9}}, "states_at_the_fermi_level_per_eV_per_atom": 0.34, "mean_states_per_eV_per_atom_in_ranges_from_the_fermi_level": {"−1.5 to 0 eV": 0.7, "−0.3 to 0 eV": 0.51, "0 to 0.3 eV": 0.47, "0 to 1.5 eV": 0.86}, "shares_at_the_fermi_level_percent": {"V 3d": 58, "Mn 3d": 31, "As 4p": 4, "As 4s": 1, "the rest": 5}, "states_at_the_fermi_level_per_eV_per_atom_of_its_element": {"V 3d": 0.59, "Mn 3d": 0.32, "As 4s": 0.007, "As 4p": 0.044}}, "structure": {"cell": {"a": 6.184, "b": 3.846, "c": 7.391}, "sites": [["V", "4c", 0.0413, 0.25, 0.1858], ["Mn", "4c", 0.1377, 0.25, 0.551], ["As", "4c", 0.237, 0.25, 0.8696]], "relaxed_in": "r²SCAN", "starting_structure": "a calculated one from the Open Quantum Materials Database"}, "ground_state": {"method": "r²SCAN", "program": "our DFT code", "energy_above_hull_meV_per_atom": 66, "magnetic_order": "ferrimagnetic"}, "notes_on_the_results": {"notes": ["Within 1.5 eV of the Fermi level the density of states, per eV and atom and averaged over about 0.1 eV, is highest (1.14) at +0.70 eV. Within 1.5 eV of the Fermi level it is lowest (0.34) at the Fermi level.", "The remaining notes are on the crystal's structure and ground state.", "The crystal lies 66 meV per atom above another structure of this formula, a measured one (COD 1008988) in space group P4/nmm."]}, "run_times": {"this_property": ["Our DFT code, r²SCAN single point with density of states (12 atoms, 270 k-points, 1,683-point k-mesh for the density of states, spin-polarised): 45 s on 16 vCPUs (AMD EPYC)."]}}